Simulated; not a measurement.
{"step": "Al(CH3)2Cl* → Al(CH3)2* + Cl*", "covered_by": "Cl*, 8 in the cell, or 7.8 a nm²", "face": "IrAl(110)", "about": "Part of a network of reactions for the thermal atomic layer deposition of IrAl on itself. The slab was cut from the crystal at rev-vdW-DF2's lattice (a = 3.006 Å), and is 6.5 Å thick, with its lowest 50% of atoms held and Al and Ir outermost. In rev-vdW-DF2 it had the lowest surface energy, by only 1 to 3%, of 8 endings of 5 low-index faces that aren't polar, each in its smallest cell, at chemical potentials midway between those of the film's equilibria with its two neighbouring solids. In rev-vdW-DF2's tests of this slab with Cl, CO and an adatom, a finer k-mesh than the energies' moved an energy of adsorption by up to 0.04 eV (2.2%), a wider cell (where the site was the same) by 0.02 eV (1.0%), and more held layers by 0.08 eV (4.1%), where the percentages are of those energies' mean size.", "method": "Plane-wave PAW DFT in our DFT code. rev-vdW-DF2 made the structures and vibrations, from starts that learned potentials proposed, and r²SCAN+rVV10, optB88-vdW and RPBE are single points on those structures. optB88-vdW is close kin to rev-vdW-DF2, so their agreement shows little. RPBE has no dispersion, so it binds large fragments too weakly, to the slab and to each other. A star marks what is adsorbed. Energies are electronic, with no zero-point energy unless they say so. PET-MAD ran with D3 dispersion. The slab is Al32Ir32, with its lowest 32 atoms held, in a cell of 1.02 nm² by 25 Å, with a dipole correction. Its k-mesh is 2×2 shifted for structures and 3×3 for energies, which are extrapolated from a Gaussian smearing of 0.2 eV. Each energy had a search for lower electronic states. rev-vdW-DF2's also tested for a magnet, and the other methods have spin only where it found one. In a bond or a structure the slab's atoms are marked (s) and the layer's (l), and z is from the slab's highest atom under the layer alone. Atoms count as bonded within 1.22 times the sum of their covalent radii plus 0.1 Å, and hollows of different stacking aren't told apart. Wavenumbers are with the slab held still, so by the reduced mass the stretch of a bond to one of its atoms is too low, by up to about half where that atom is much the lighter. The layer is held still too, so the stretch of a heavy atom's bond to one of its light atoms can be several times too low. The layer's copies are spectators, and whatever the equation names is added to them. Every structure has that same count, which stay whole on the slab but are arranged anew, and its energy is taken against the layer alone, as its own search arranged it, which needn't be the lowest way. What is added can squeeze the spectators into the rest of a small cell, which can cost more than on a wide face at this coverage. Only a metal atom that is added, bare or in a complex, may bond to spectators, and not if one of its ligands is their like. Any other bond to one counts as another species, and so as another step. Whether such a layer would form, or last at a process's temperature, isn't tested here. Each reactant and product is at its lowest found, in a cell of its own with the whole layer. But Al(CH3)2Cl* was sought by landing the free molecule, so a lower form may lie behind a barrier. A path may pass through such a form, and the values still count from the given one.", "the_layer_alone_in_rev-vdW-DF2": {"copies_by_their_bonds": {"Cl to 2 Al and 1 Ir": 8}}, "search": "The learned potential PET-MAD began 18 scans and 40 guesses with the bonds half made, tried tops in 64 further arrangements of the spectators, and refined the lowest. DFT tried 1 of its lowest paths, and a lower one may exist. Moves between sites, of the spectators too, are taken to be faster than the step.", "known_errors": ["Against 15 barriers of small molecules on Ru, Rh, Ir and NiAl, derived from measurements (three are those of functionals that match molecular beams, one of them RPBE), the mean absolute error was 0.41 eV (46% of the mean size) in rev-vdW-DF2, 0.50 (55%) in r²SCAN+rVV10, 0.35 (39%) in optB88-vdW and 0.16 (18%) in RPBE. On average rev-vdW-DF2 put the 7 from the gas 0.56 eV (77%) too low, the 5 splittings on the surface 0.29 eV (31%) too low and the 3 recombinations 0.28 eV (22%) too high. In rev-vdW-DF2, 29 differences between them of over 0.2 eV (0.87 on average) were 58% off, and 86% had the right sign. So rev-vdW-DF2 missed our pass mark (0.2 eV and 25%, with differences under 50% off and 85% right in sign). RPBE met it. Trends between faces are barely tested. No measured case had a halogen, a precursor or a large ligand, or was on Mo or a silicide.", "In all 26 whole reactions that were checked against tabulated enthalpies (of metal halides, carbonyls and RuO₄), all four methods put the way from the gaseous precursor to the film too far uphill, by a mean 1.6 to 1.9 eV a molecule (47% to 57% of the mean size). Their spread doesn't show this error, and how it's shared among the steps is unknown.", "That check is of clean faces. Among spectators only two values were checked, water's binding among O on Ru and CO's barrier to burning among O on Rh (with 0.44 of a layer, against the measured 0.5), and the mean absolute error was 0.18 eV (20% of the mean size) in rev-vdW-DF2, 0.33 (37%) in r²SCAN+rVV10, 0.18 (21%) in optB88-vdW and 0.27 (30%) in RPBE. These are too few for a pass.", "A lower arrangement may exist. A fragment that is no step's reactant has seldom had such a start.", "It found one for 1 of the 2 that had none.", "In 14 random cases with no spin in the narrower cells, VASP's r²SCAN+rVV10 gave the saddles' heights over their two ends within 0.008 eV of this program's on average (1.0% of their mean size), and 0.04 eV at worst."], "outcome": "In DFT a rough band between a minimum of the reactants and one of the products showed no saddle above both, so the top is the highest minimum on it.", "top_above_the_reactants_eV": {"clean": {"r²SCAN+rVV10": 0.5, "optB88-vdW": 0.56, "RPBE": 0.47}}, "top_above_the_free_molecule_eV": {"covered": {"rev-vdW-DF2": 1.95, "r²SCAN+rVV10": 1.63, "optB88-vdW": 2.18, "RPBE": 3.98, "range": "2.35 eV, 97% of their mean size (0.55 eV without RPBE)", "signs": "agree"}, "clean": {"r²SCAN+rVV10": -1.7, "optB88-vdW": -1.31, "RPBE": -0.4}}, "rise_of_the_top_from_the_clean_face_eV": {"r²SCAN+rVV10": 3.33, "optB88-vdW": 3.49, "RPBE": 4.38, "signs": "agree"}, "rates": {"about": "By transition-state theory, at kT/h over the highest in free energy of the top and the two sides, with no tunnelling, diffusion or count of equivalent paths. Where two fragments meet, a constant is per site, and is to be multiplied by both coverages. The adsorbate's atoms vibrate harmonically on a rigid slab, with imaginary modes and those under 50 cm⁻¹ raised to that, which understates the entropy of what is loosely bound. They leave out the layer's own vibrations and the entropy of its arrangements. The products apart have no energy here, so no rise to them is counted.", "°C": [200, 300, 400], "from_the_gas": {"about": "Of an ideal gas that is trapped at every collision, and then either leaves or takes this step, on 15 sites a nm². It assumes a free way to where the path begins, which may be a ready hole in the layer, so the real chance may be orders of magnitude lower.", "collisions_per_site_and_s_at_10_Pa": [8400.0, 7600.0, 7000.0], "log10_chance_per_collision_if_the_way_in_is_free": {"rev-vdW-DF2": [-26.8, -23.0, -20.2], "r²SCAN+rVV10": [-23.4, -20.1, -17.8], "optB88-vdW": [-29.2, -24.9, -21.9], "RPBE": [-48.5, -40.8, -35.4], "range": [25.1, 20.7, 17.6], "range_without_RPBE": [5.8, 4.8, 4.1]}}}, "in_rev-vdW-DF2": {"apart": {"Al(CH3)2Cl*": "Al to 1 Al and 1 Ir; Cl to 1 Al", "Cl*": "Cl to 1 Al"}, "along_the_path": {"before": {"eV_against_the_top_on_the_structures_mesh": -0.83, "parting_Al1–Cl10_Å": 2.36, "bonded": "Al to 1 Ir; Cl to 1 Al"}, "top": {"eV_against_the_top_on_the_structures_mesh": 0.0, "parting_Al1–Cl10_Å": 3.29, "bonded": "Al to 1 Ir; Cl to 2 Al and 1 Ir"}, "after": {"eV_against_the_top_on_the_structures_mesh": 0.0, "parting_Al1–Cl10_Å": 3.29, "bonded": "Al to 1 Ir; Cl to 2 Al and 1 Ir"}}, "at_the_top": {"bonds_to_the_slab_Å": {"Al1–Ir(s)": [2.53], "Cl10–Al(s)": [2.39, 2.53], "Cl10–Ir(s)": [2.45]}, "own_bonds_Å": {"Al1–C2": 1.98, "Al1–C6": 1.98}, "bader_charge_e": 0.09, "bader_charges_e": {"Al1": 2.12, "C2": -0.72, "C6": -0.72, "Cl10": -0.63}, "work_function_eV": {"the_layer_alone": 5.58, "with_it": 5.62}, "wavenumbers_cm-1": "57 81 97 112 145 160 163 169 184 218 231 277 565 566 574 638 655 713 1166 1177 1382 1384 1392 1396 2912 2914 2980 2983 3008 3009", "to_the_nearest_spectators_Å": ["Cl10–Cl(l) 2.82", "Cl10–Cl(l) 2.93", "H3–Cl(l) 3.02"], "structure_Å": "Al1 0.00 0.00 2.18; C2 -1.28 1.03 3.28; H3 -2.00 1.68 2.75; H4 -0.72 1.67 3.98; H5 -1.86 0.32 3.89; C6 1.27 -1.04 3.28; H7 1.99 -1.68 2.75; H8 0.71 -1.67 3.98; H9 1.86 -0.33 3.89; Cl10 -2.87 -1.52 1.64; Ir(s) -0.01 0.00 -0.35; Al(s) -4.41 -2.47 -0.12; Al(s) -2.57 0.06 -0.13; Ir(s) -1.74 -2.44 -0.33; Cl(l) -5.21 0.01 2.03; Cl(l) -0.52 -3.28 1.61; Cl(l) -4.43 3.11 1.66"}}, "notes": ["Al(CH3)2* is bonded to a spectator, which the reactant and the top weren't allowed to be. So the two sides aren't alike, and no energy or rate is taken from the products.", "On the clean face, the Al–Cl distance is already 3.08 Å in the minimum before the saddle, which is past what counts as a bond.", "In rev-vdW-DF2, r²SCAN+rVV10, optB88-vdW, RPBE the reactant lies above the free molecule at this structure, so barriers and rates from that state mean little there."], "doubts": ["Some of these results are doubtful; see the notes after them."], "notes_on_the_results": {"doubts": ["Al(CH3)2Cl*, with the layer, moves an atom of the slab by about 0.85 Å, so it doesn't simply lie on the face as that was cut.", "In rev-vdW-DF2 3 of 5 starts of Al(CH3)2Cl* didn't stay as they were. The lowest of those bonded to a spectator, or changed or pushed off one, 1.59 eV below the given state, which may be short-lived.", "On PET-MAD 11 of 56 starts of Al(CH3)2Cl* broke up, so it may split where it reaches the slab, as most of those starts put it in a ready hole in the layer. Its state is only the lowest that stayed whole."]}, "run_times": ["a search for a fragment's layers with the learned potential PET-MAD (80 atoms): 2,032 s on 16 vCPUs (AMD EPYC).", "anneals by molecular dynamics, and relaxations with a learned potential, and not DFT (72 atoms): 93 s on one shared H100.", "relaxations with a learned potential, and not DFT (72 atoms): 2 s on one shared H100.", "rev-vdW-DF2 relaxation of a slab in our DFT code, 4 runs (72 atoms): 51 to 132 s each on 16 vCPUs (AMD EPYC).", "rev-vdW-DF2 single point on a slab in our DFT code, with a search for lower electronic states, 4 runs (72 to 82 atoms): 19 to 415 s each on 16 vCPUs (AMD EPYC, Intel Xeon).", "a search for a fragment's poses with the learned potential PET-MAD (74 atoms): 494 s on 16 vCPUs (AMD EPYC).", "a search for a step's saddles with the learned potential PET-MAD, 2 runs (74 to 82 atoms): 593 to 895 s each on 16 vCPUs (AMD EPYC).", "a search for a fragment's poses among spectators with the learned potential PET-MAD (82 atoms): 553 s on 16 vCPUs (Intel Xeon).", "rev-vdW-DF2 search for a saddle and its ends in our DFT code, with the learned potential PET-MAD choosing the steps (82 atoms): 1,155 s on 16 vCPUs (Intel Xeon).", "r²SCAN+rVV10 single point on a slab in our DFT code, with a search for lower electronic states, 2 runs (72 to 82 atoms): 133 to 243 s each on 16 vCPUs (AMD EPYC, Intel Xeon).", "optB88-vdW single point on a slab in our DFT code, with a search for lower electronic states, 2 runs (72 to 82 atoms): 31 to 43 s each on 16 vCPUs (AMD EPYC).", "RPBE single point on a slab in our DFT code, with a search for lower electronic states, 2 runs (72 to 82 atoms): 35 to 36 s each on 16 vCPUs (AMD EPYC).", "rev-vdW-DF2 force constants of an adsorbate by finite differences in our DFT code, 2 runs (82 atoms): 812 to 978 s each on 16 vCPUs (Intel Xeon)."]}